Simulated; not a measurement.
{"formula": "BiOI", "space_group": "P4/nmm", "property": "relaxed structure and ground state", "method": {"name": "r²SCAN", "program": "VASP 6.6.1", "in_general": "The crystal is relaxed with density functional theory in VASP, a plane-wave PAW code, using r²SCAN, a meta-GGA functional, with spin. DFT starts from a learned potential's guess (PET-MAD or PET-OMat) where that lies near the starting structure, and from the starting structure too where the guess goes far. A few collinear magnetic orders are tried wherever a moment survives, and the relaxation keeps the starting symmetry unless such an order lowers it. All this is at 0 K, for perfectly ordered crystals, without zero-point energy, spin–orbit coupling, a Hubbard U or long-range dispersion forces. VASP gives the energies, forces and stresses, and our own optimiser moves the atoms and the cell, with the stress corrected for the finite cutoff.", "caveats": ["Spin–orbit coupling, which is left out, may narrow this gap. In our tests on 266 insulators with bismuth, pooled over methods from PBE and r²SCAN to hybrids and G₀W₀, it took 0.45 eV off the gap in the median, and up to 1.7."]}, "structure": {"origin_choice": 2, "cell": {"a": 4.007, "c": 9.611}, "sites": [["Bi", "2c", 0.25, 0.25, 0.1269], ["O", "2a", 0.75, 0.25, 0], ["I", "2c", 0.25, 0.25, 0.6793]], "relaxed_in": "r²SCAN", "starting_structure": "a measured one from the Crystallography Open Database", "before_relaxation": {"space_group": "P4/nmm", "origin_choice": 2, "cell": {"a": 3.994, "c": 9.155}, "sites": [["Bi", "2c", 0.25, 0.25, 0.1336], ["O", "2a", 0.75, 0.25, 0], ["I", "2c", 0.25, 0.25, 0.6659]]}}, "values": {"volume_Å3_per_atom": 25.72, "density_g_per_cm3": 7.57, "formation_energy_eV_per_atom": -1.047, "cohesive_energy_eV_per_atom": 3.15, "band_gap_eV": 1.87, "least_direct_gap_eV": 2.2, "magnetic_order": "none"}, "measured": ["Measured at 295 K: a = 3.994 Å and c = 9.155 Å (Kandanapitiye et al., Inorganic Chemistry, 2014; COD 4341500). The relaxed volume is 5.7% larger. In the measured cell, the relaxed fractional coordinates put every atom within 0.13 Å of its measured place."], "notes_on_the_results": {"notes": ["Relaxed BiOI: space group P4/nmm, 6 atoms in the primitive cell, 25.72 Å³ per atom, 7.57 g/cm³", "Neighbours: Bi has 4 O at 2.35 Å and 4 I at 3.39 Å [BiO₄I₄ square antiprism]. O has 4 Bi at 2.35 Å. I has 4 Bi at 3.39 Å. The shortest Bi–Bi distance is 3.74 Å.", "The strongest bonds, judged by their lengths, form layers, and the shortest contact between those is I–I at 4.46 Å.", "Formation energy: −1.047 eV per atom, from rhombohedral Bi (space group R-3m), O₂ molecules and solid I₂ (space group Cmce).", "Magnetism: no moments survive from a start with parallel spins.", "Band gap (r²SCAN): 1.87 eV, indirect, from a point near k = (0.44, 0, 0.49) to a point near k = (0, 0, 0.33). The least direct gap is 2.20 eV, at Z. Spin–orbit coupling, which is left out, may narrow this gap. In our tests on 266 insulators with bismuth, pooled over methods from PBE and r²SCAN to hybrids and G₀W₀, it took 0.45 eV off the gap in the median, and up to 1.7. Here k is in the reciprocal axes of the conventional cell."]}, "run_times": {"this_calculation": ["VASP, r²SCAN single point (6 atoms, 32 k-points, spin-polarised, light settings): 53 s on 4 vCPUs (AMD EPYC).", "The learned potential PET-OMat, finite-difference Hessian to precondition DFT's relaxation, 2 runs (6 atoms): 11 to 16 s each on 4 vCPUs (Intel Xeon).", "VASP, r²SCAN relaxation, 2 runs (6 atoms, 3 steps): 2.0 min (32 k-points) and 3.7 min (128 k-points) on 4 vCPUs (AMD EPYC).", "VASP, r²SCAN single point with band energies (6 atoms, 64 k-points, bands at 91 k-points): 3.1 min on 4 vCPUs (AMD EPYC).", "Together these used 41 vCPU-minutes."]}}